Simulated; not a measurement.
{"formula": "Lu2ZrO5", "space_group": "Cmcm", "property": "point defect", "of": {"defect": "Zr on Lu's site"}, "method": {"name": "r²SCAN supercell at one k-point, searched from several starting structures in PBEsol, corrected for its size, and set against HSE06's band edges", "program": "VASP 6.6.1, with our DFT code for the band edges and the permittivity, and pydefect 0.10.1 for the correction"}, "notes": ["Charges from +1 to −3 were calculated, in a supercell of 80 atoms whose images lie 10.8 Å apart. There, at one mean-value k-point, away from Γ, VASP relaxed 23 defect structures with PBEsol, and then, with r²SCAN, the best at each charge that the defect held. A relaxation stops, often at its first step in the second functional, once it is predicted to gain under 4 meV more in the first or 8 meV in the second, and that gain is counted. One that runs out of steps may have up to 50 meV left. The size correction (after Kumagai and Oba) uses a static permittivity of 9.3 to 15.4 by axis.", "Where Zr has a partly filled d or f shell, its levels are less sure, since r²SCAN misplaces such a shell.", "The remaining notes are on the crystal's structure and ground state.", "The gap in r²SCAN is typically 20 to 30% too narrow, by our tests."], "caution": "Some of these results are doubtful; see the notes after them.", "structure": {"cell": {"a": 4.059, "b": 10.937, "c": 10.772}, "sites": [["Lu", "8f", 0, 0.1397, 0.0641], ["Zr", "4c", 0, 0.8201, 0.25], ["O", "4c", 0, 0.2556, 0.25], ["O", "8f", 0, 0.0481, 0.6182], ["O", "8f", 0, 0.2948, 0.5828]], "relaxed_in": "r²SCAN", "starting_structure": "a calculated one, made by putting other elements into a structure from the Materials Project or the Crystallography Open Database and relaxing it with the learned potential PET-OMat"}, "values": {"host_band_gap_eV": 5.8, "stable_charges": [1, 0], "further_charges_may_be_stable": true, "transition_levels": [{"charges": "+1/0", "above_valence_band_eV": 5.0, "below_conduction_band_eV": 0.8, "kind": "electron localised at the defect"}], "formation_energy_with_fermi_level_at_valence_band_top_eV": {"+1": -4.32, "0": 0.68}, "formation_energy_with_fermi_level_in_mid_gap_eV": -1.42, "growth_for_these_energies": {"favours_the_defect": "most", "chemical_potentials_from_elements_at_0_K_eV": {"Zr": -0.28, "Lu": -1.35}, "in_equilibrium_with": ["the phases into which the crystal would decompose, in its place", "solid Lu₂O₃ from the Materials Project", "solid Lu₄Zr₃O₁₂ from the Materials Project", "solid ZrO (structure by analogy)"]}, "opposite_growth": {"chemical_potentials_from_elements_at_0_K_eV": {"Zr": -9.14, "Lu": -8.0}, "in_equilibrium_with": ["the phases into which the crystal would decompose, in its place", "O₂ gas at 1000 K and 1 bar", "solid Lu₂O₃ from the Materials Project", "solid Lu₄Zr₃O₁₂ from the Materials Project"], "adds_to_formation_energy_eV": 2.22}, "unpaired_electrons": {"+1": 0, "0": 1}, "capture_of_a_carrier": {"charge_before": 0, "captures": "hole", "zero_phonon_line_eV": 5.0, "relaxation_energy_eV": 1.1, "mean_phonon_energy_meV": 71, "huang_rhys_factor": 15.5, "classical_barrier_to_nonradiative_capture_eV": 3.47, "emission_peak_if_radiative_eV": 3.9, "emission_width_at_300_K_eV": 0.7}}, "ground_state": {"method": "r²SCAN", "program": "our DFT code", "energy_above_hull_meV_per_atom": 37, "magnetic_order": "none"}, "notes_on_the_results": {"notes": ["Aligned by the mean electrostatic potential, HSE06's valence-band top lies 0.92 eV below r²SCAN's, and its conduction-band bottom 0.33 eV above r²SCAN's, whose gap is 4.55 eV with the supercell's settings. Unless it is said below, a deep level stays put while those edges move, so its depth changes by that edge's shift.", "At the level (+1/0) the electron is localised on a single Zr (one with 6 O neighbours). Its energy is taken from the orbital that it fills, in the distorted cell with that orbital empty, since r²SCAN would spread it out, and moves with the conduction-band bottom from r²SCAN to HSE06.", "At a charge of +1, it has 6 O at 2.04 to 2.29 Å, where Lu had 6 O at 2.13 to 2.37 Å. At a charge of −2, with one unpaired electron and 64% of the atoms' spin on two Zr, it has 6 O at 2.08 to 2.46 Å, where Lu had 6 O at 2.13 to 2.37 Å. At a charge of 0 the defect has the localised electron. 80% of its orbital is on one Zr. The Zr's 6 bonds to O, of 2.04 to 2.29 Å, lengthen by between 0.01 and 0.14 Å.", "These energies put the crystal 37 meV per atom above its competing phases of other formulas, so it is taken as level with them, which narrows the chemical potentials' range or fixes them.", "At a charge of 0 the defect can capture a hole from the valence-band top, which frees 5.00 eV. The atoms then move, by 1.7 amu^½ Å in mass-weighted distance, and give 1.10 eV to phonons, so the emission peaks at 3.90 eV. Of that relaxation, 0.35 eV is the correction for the cell's size, mostly for the ions' polarisation beyond it. The motion and its forces are only those within the cell. By the forces that set off that motion, the phonons' mean energy is 71 meV, and so the Huang–Rhys factor is 15. That makes the band 0.66 eV wide at half its height in the cold, and 0.70 eV at 300 K. The two states' parabolas cross 3.5 eV up, which is the classical barrier to capture without light. Any error in HSE06's gap passes into these energies. Stiff modes rule the phonons' mean energy, so the Huang–Rhys factor is a lower bound. In our tests in GaN, this method's emission peaks were 0.15 to 0.9 eV too low.", "At a charge of −2, but for the move of the conduction-band bottom to HSE06's, electrons are bound hardly more deeply than in the perfect crystal, if at all, and may lie on the host. So that charge isn't counted. By this method an electron also traps itself in the perfect crystal, by 0.21 eV, so no more than the rest of its depth binds it to the defect. Whether a charge more negative than 0 is stable isn't known, since that turns on an energy that this method can't give.", "These numbers aren't settled, and are only for information. With the Fermi level at the valence-band top, the formation energy came out at 6.62 eV at a charge of −1, 12.20 eV at −2 and 18.10 eV at −3. Counted from the valence-band top, the runs put the level (0/−2) at 5.76 eV.", "O₂ is taken as no richer than at 1000 K and 1 bar, and all else is at 0 K. With the Fermi level less than 4.32 eV above the valence-band top its energy is below zero, so it would form until it had pushed the Fermi level back.", "Only the nearest neighbours are listed, so longer bonds may be left out. HSE06 often makes so wide a gap too narrow, by a few tenths of an eV or, in the widest, by over 2 eV, so levels may lie further from one edge or both than is given, and one just inside the true gap may be missed. The edges' error also passes into the formation energies of charged states, and of those with a shallow or localised carrier."], "on_the_method": {"known_error": "This sort of defect wasn't checked systematically, but donors' levels deeper than 0.1 eV were 0.4 eV from measured ones on average, and anion vacancies' 0.6 eV; formation energies were 0.5 eV off for Schottky and Frenkel pairs, nearly all in halides, and a like calculation of neutral oxygen vacancies was 0.8 eV off."}}, "run_times": {"this_property": ["Our DFT code, r²SCAN single point (16 atoms, 48 k-points): 6 s on 4 vCPUs (AMD EPYC 9R45).", "Our DFT code, HSE06 single point with band energies (16 atoms, 24 k-points, bands at 3 k-points): 78 s on 16 vCPUs (AMD EPYC).", "Our DFT code, r²SCAN single point with band energies (16 atoms, 96 k-points, bands at 4 k-points): 17 s on 4 vCPUs (AMD EPYC).", "Our DFT code, r²SCAN DFPT Γ-point phonons, permittivity and Born charges with their ground state (16 atoms, 48 k-points, further k-points of its own for the field's response): 3.4 min on 4 vCPUs (Intel Xeon Platinum 8488C).", "pydefect, finite-size charge corrections, 34 runs: 2 to 4 s each on 4 vCPUs, summing to 1.7 min.", "Its runs, timed or not, include those on the perfect crystal, and any on an element, but not those behind its hull of competing phases."]}}